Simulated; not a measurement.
{"material": "GaN with Zr on 6.25% of the cation sites and compensating vacancies on 2.08% of the cation sites, stress-free", "wanted": "its permittivity, stiffness and piezoelectric constants", "series": ["Wurtzites with 3 Zr on cation sites and 1 cation vacancy, in a cell of 48 formula units, stress-free: the host changes", "GaN with 3 X on cation sites and 1 cation vacancy, in a cell of 48 formula units, stress-free: the element X changes", "GaN with 3n Zr on cation sites and n cation vacancies, in a cell of 48 formula units, stress-free: the number n changes"], "method": "Plane-wave PAW DFT in our DFT code, at 0 K, in a neutral periodic cell of 48 formula units, Ga44Zr3N48, with a smooth cutoff centred at 570 eV (510 in HSE06). Structures were searched with the learned potential PET-MAD, and relaxed on the forces of r²SCAN+rVV10. The cations are in one fixed quasi-random arrangement. Vacancies and guest anions are on the lowest sites that a search of the stress-free phase found. The cell's a and c are relaxed, and it keeps its hexagonal shape. Values in r²SCAN, PBEsol, LDA and HSE06 are each relaxed again in that functional, on its own lattice. Gaps are between the last filled and the first empty level on four k-points that include Γ, after a search for lower electronic states. Optical permittivities and Born charges are by perturbation theory, on k-points that our DFT code refines. The ions' harmonic response, the stiffness and the Berry phases are by finite differences on a shifted 2×2×2 k-mesh, and in HSE06 on those four points.", "definitions": "Permittivities are relative and at fixed strain, stiffnesses are at fixed field, and piezoelectric constants are the proper ones. All are those of one domain, with no part from moving walls, hopping defects or a change of phase. Axis 3 is c, from a cation to the anion that it bonds along c, and the tensors are averaged about it. d33f = e33/C33 and e31f = e31 − e33·C13/C33 are a clamped film's, kt² = e33²/(e33² + ε₀·ε33·C33), and the sound speed is the longitudinal one at open circuit. The effective polar frequency is that at which one vibration with all the Born charges' strength would give the ions' part of the permittivity. The shifts are means along axis 3, for a field or a strain along it, and linearity is tested only there. Coordinations are Hoppe's effective ones.", "known_errors": ["Mean errors of r²SCAN+rVV10 against measurements at room temperature, with marks that were set beforehand: undoped wurtzites' stiffness, 5% on 15 values (mark 10%); undoped wurtzites' piezoelectric constants, 17% on 6 values (mark 20%); undoped wurtzites' static permittivity, 8% on 5 values (mark 15%); d33 in wurtzite alloys other than AlScN, 57% on 4 values (mark 30%), which misses; their gain in d33, 37% on 6 changes with doping (mark 50%); wurtzites' optical permittivity, 12% on 11 values (mark 10%) and 37% on 5 changes with doping (mark 50%), which misses.", "For GaN alone, the sizes were off by these amounts: static permittivity +0 to +1% (2 values); stiffness −2 to +5% (5 values); optical permittivity +1% (1 value).", "Most alloys' measured values are films' or resonators', and laboratories differ by up to about half, so that error may not all be the method's. Strained films, GaN's piezoelectric constants and hosts other than AlN, GaN and ZnO weren't checked against measurements.", "Against denser k-meshes, in three alloys, the semilocal permittivities, stiffnesses and e33 moved by 0.2% at most, and the shears' e by under 2%.", "In 8 polar cells VASP, along our DFT code's patterns of shifts, differed on average by 12.6% in the ions' part of ε33, 1.2% in e33 and 0.3% in C33.", "In 12 nitride alloys, the standard deviation between two or three quasi-random arrangements was 0 to 8% in e33, 1 to 12% in d33f and 0 to 5% in ε33."], "phases": {"wurtzite": {"static_permittivity_33": {"r²SCAN+rVV10": 11.58, "r²SCAN": 11.65, "PBEsol": 12.28, "LDA": 11.81, "HSE06": 11.24}, "static_permittivity_11": {"r²SCAN+rVV10": 10.17, "r²SCAN": 10.23, "PBEsol": 10.79, "LDA": 10.42, "HSE06": 9.86}, "optical_permittivity_33": {"r²SCAN+rVV10": 5.73, "r²SCAN": 5.71, "PBEsol": 6.25, "LDA": 6.06, "HSE06": 5.36}, "optical_permittivity_11": {"r²SCAN+rVV10": 5.57, "r²SCAN": 5.56, "PBEsol": 6.06, "LDA": 5.89, "HSE06": 5.23}, "e33_C_per_m2": {"r²SCAN+rVV10": 0.94, "r²SCAN": 0.86, "PBEsol": 0.9, "LDA": 0.97, "HSE06": 0.9}, "e31_C_per_m2": {"r²SCAN+rVV10": -0.41, "r²SCAN": -0.37, "PBEsol": -0.39, "LDA": -0.43, "HSE06": -0.38}, "e15_C_per_m2": {"r²SCAN+rVV10": -0.32, "r²SCAN": -0.29, "PBEsol": -0.3, "LDA": -0.33, "HSE06": -0.29}, "d33_pm_per_V": {"r²SCAN+rVV10": 3.7, "r²SCAN": 3.4, "PBEsol": 3.7, "LDA": 3.8, "HSE06": 3.5}, "d31_pm_per_V": {"r²SCAN+rVV10": -1.7, "r²SCAN": -1.5, "PBEsol": -1.7, "LDA": -1.8, "HSE06": -1.6}, "d15_pm_per_V": {"r²SCAN+rVV10": -3.7, "r²SCAN": -3.3, "PBEsol": -3.7, "LDA": -3.9, "HSE06": -3.3}, "d33f_pm_per_V": {"r²SCAN+rVV10": 2.7, "r²SCAN": 2.5, "PBEsol": 2.74, "LDA": 2.77, "HSE06": 2.6}, "e31f_C_per_m2": {"r²SCAN+rVV10": -0.68, "r²SCAN": -0.61, "PBEsol": -0.65, "LDA": -0.71, "HSE06": -0.63}, "thickness_coupling_kt2_percent": {"r²SCAN+rVV10": 2.4, "r²SCAN": 2.1, "PBEsol": 2.2, "LDA": 2.5, "HSE06": 2.3}, "C33_GPa": {"r²SCAN+rVV10": 348, "r²SCAN": 345, "PBEsol": 328, "LDA": 350, "HSE06": 347}, "C11_GPa": {"r²SCAN+rVV10": 328, "r²SCAN": 326, "PBEsol": 310, "LDA": 329, "HSE06": 332}, "C12_GPa": {"r²SCAN+rVV10": 134, "r²SCAN": 130, "PBEsol": 126, "LDA": 136, "HSE06": 131}, "C13_GPa": {"r²SCAN+rVV10": 100, "r²SCAN": 97, "PBEsol": 95, "LDA": 103, "HSE06": 99}, "C44_GPa": {"r²SCAN+rVV10": 86, "r²SCAN": 87, "PBEsol": 81, "LDA": 85, "HSE06": 90}, "sound_speed_along_c_km_per_s": {"r²SCAN+rVV10": 7.71, "r²SCAN": 7.69, "PBEsol": 7.5, "LDA": 7.65, "HSE06": 7.72}, "gap_eV": {"r²SCAN+rVV10": 1.37, "r²SCAN": 1.36, "PBEsol": 0.93, "LDA": 1.12, "HSE06": 2.22}, "lattice_constants_A": {"r²SCAN+rVV10": [3.207, 5.192], "r²SCAN": [3.214, 5.204], "PBEsol": [3.212, 5.202], "LDA": [3.182, 5.157], "HSE06": [3.215, 5.197]}, "what_explains_them_in_r²SCAN+rVV10": {"c_over_a": 1.619, "mean_u": 0.3811, "least_and_most_buckling_of_a_column_A": [0.11, 0.67], "volume_per_cation_site_A3": 23.13, "density_g_per_cm3": 6.004, "by_element": {"Ga": {"coordination": 4.0, "bond_A": 1.946, "bader_charge_e": 1.66, "born_charge_11_33_e": [2.66, 2.78], "shift_against_N_pm_per_MV_per_cm": 0.25, "shift_against_N_pm_per_percent_of_strain": 0.85}, "Zr": {"coordination": 4.1, "bond_A": 2.074, "bader_charge_e": 2.32, "born_charge_11_33_e": [3.83, 4.33], "shift_against_N_pm_per_MV_per_cm": 0.41, "shift_against_N_pm_per_percent_of_strain": 1.92}, "N": {"coordination": 3.9, "bond_A": 1.952, "bader_charge_e": -1.67, "born_charge_11_33_e": [-2.68, -2.82]}}, "largest_shear_stress_that_the_held_shape_leaves_GPa": 0.3, "vacancies'_and_guest_anions'_sites": [{"what": "cation vacancy", "bonded_sites": ["N", "N", "N", "N"], "nearest_dopant_A": 3.2}], "effective_polar_frequency_11_33_per_cm": [537, 501], "ions'_part_of_the_permittivity_33": {"linear": 5.85, "between fields of ±1 MV/cm": 5.85}, "with_the_ions_clamped": {"e33_C_per_m2": -0.88, "C33_GPa": 438}, "ions'_part_of_e33_C_per_m2": {"linear": 1.82, "between strains of ±0.5%": 1.82}}}}, "changes": {"from": "GaN, stress-free", "the wurtzite phase's static permittivity along c": {"r²SCAN+rVV10": 1.04, "r²SCAN": 1.02, "PBEsol": 1.09, "LDA": 1.11, "HSE06": 0.96, "methods_agree_on_the_sign": "yes"}, "the wurtzite phase's e33, in C/m²": {"r²SCAN+rVV10": 0.15, "r²SCAN": 0.13, "PBEsol": 0.15, "LDA": 0.16, "HSE06": 0.13, "methods_agree_on_the_sign": "yes"}, "the wurtzite phase's d33 with its plane clamped, in pm/V": {"r²SCAN+rVV10": 0.74, "r²SCAN": 0.68, "PBEsol": 0.78, "LDA": 0.79, "HSE06": 0.68, "methods_agree_on_the_sign": "yes"}, "the wurtzite phase's thickness coupling kt², in %": {"r²SCAN+rVV10": 0.8, "r²SCAN": 0.7, "PBEsol": 0.7, "LDA": 0.8, "HSE06": 0.7, "methods_agree_on_the_sign": "yes"}, "the wurtzite phase's C33, in GPa": {"r²SCAN+rVV10": -56, "r²SCAN": -54, "PBEsol": -54, "LDA": -59, "HSE06": -54, "methods_agree_on_the_sign": "yes"}}, "r²SCAN+rVV10_structure_of_the_wurtzite_phase": {"cell_A": [[9.621, 0.0, 0.0], [0.0, 11.11, 0.0], [0.0, 0.0, 10.385]], "fractional_positions": {"Ga": "0.9997 0.0007 0.9998; 0.1660 0.2515 0.0009; 0.0024 0.1668 0.2516; 0.1654 0.4182 0.2501; 0.9959 0.9998 0.5034; 0.1641 0.2545 0.5023; 0.0018 0.1668 0.7511; 0.1627 0.4200 0.7509; 0.9996 0.5009 0.9995; 0.1651 0.7484 0.9989; 0.0034 0.6665 0.2522; 0.1631 0.9143 0.2462; 0.9983 0.5000 0.5012; 0.1616 0.7450 0.5040; 0.9912 0.6681 0.7480; 0.1616 0.9144 0.7536; 0.3329 0.9995 0.0007; 0.5013 0.2476 0.0039; 0.3307 0.1694 0.2479; 0.4975 0.4120 0.2536; 0.5035 0.2516 0.4995; 0.3307 0.1674 0.7553; 0.3319 0.5019 0.0037; 0.4967 0.7505 0.9939; 0.3281 0.6686 0.2521; 0.5002 0.9208 0.2474; 0.3289 0.5033 0.4958; 0.5044 0.7445 0.5063; 0.3301 0.6739 0.7475; 0.5048 0.9115 0.7519; 0.6682 0.9995 0.9993; 0.8350 0.2487 0.0001; 0.6686 0.1658 0.2509; 0.8383 0.4099 0.2519; 0.6722 0.9999 0.5018; 0.8346 0.2498 0.5026; 0.6703 0.1634 0.7505; 0.8368 0.4161 0.7492; 0.6709 0.4960 0.0010; 0.8363 0.7520 0.9937; 0.8377 0.9219 0.2518; 0.6723 0.5022 0.4984; 0.8317 0.7496 0.5065; 0.8334 0.9125 0.7481", "Zr": "0.3340 0.9968 0.5009; 0.5020 0.4231 0.7459; 0.6673 0.6676 0.2243", "N": "0.0023 0.0032 0.1881; 0.1660 0.2526 0.1891; 0.0018 0.1664 0.4402; 0.1645 0.4178 0.4377; 0.0017 0.0032 0.6903; 0.1677 0.2530 0.6906; 0.0018 0.1670 0.9394; 0.1676 0.4176 0.9398; 0.9990 0.5003 0.1881; 0.1655 0.7491 0.1871; 0.9981 0.6641 0.4385; 0.1574 0.9110 0.4359; 0.9996 0.5000 0.6888; 0.1610 0.7509 0.6905; 0.0000 0.6656 0.9377; 0.1662 0.9161 0.9418; 0.3305 0.0022 0.1926; 0.4997 0.2468 0.1915; 0.3325 0.1742 0.4375; 0.4988 0.4182 0.4426; 0.3302 0.0022 0.6985; 0.4995 0.2410 0.6879; 0.3332 0.1675 0.9429; 0.5003 0.4158 0.9475; 0.3341 0.5008 0.1916; 0.4835 0.7587 0.1873; 0.3314 0.6686 0.4380; 0.5108 0.9136 0.4349; 0.3213 0.5074 0.6830; 0.4822 0.7584 0.6837; 0.3316 0.6657 0.9375; 0.5003 0.9181 0.9403; 0.6682 0.0002 0.1879; 0.8358 0.2459 0.1886; 0.6679 0.1668 0.4394; 0.8363 0.4137 0.4379; 0.6673 0.9997 0.6891; 0.8361 0.2473 0.6903; 0.6672 0.1668 0.9395; 0.8356 0.4145 0.9385; 0.6682 0.4823 0.1924; 0.8496 0.7598 0.1881; 0.6679 0.6660 0.4330; 0.8342 0.9179 0.4382; 0.6762 0.4855 0.6792; 0.8421 0.7567 0.6854; 0.6668 0.6654 0.9941; 0.8342 0.9186 0.9378"}}, "run_times": ["one phase's search with PET-MAD, and its r²SCAN+rVV10 relaxations in our DFT code, 2 runs (95 atoms): 419 to 465 s each on 8 vCPUs (AMD EPYC).", "r²SCAN+rVV10 relaxations and responses to fields and strains, for 1 phase, in our DFT code (95 atoms): 131 s on one H200.", "the phases relaxed again in r²SCAN, in our DFT code, with steps from PET-MAD (95 atoms): 32 s on 8 vCPUs (AMD EPYC).", "r²SCAN relaxations and responses to fields and strains, for 1 phase, in our DFT code (95 atoms): 87 s on one H200.", "the phases relaxed again in PBEsol, in our DFT code, with steps from PET-MAD (95 atoms): 40 s on 8 vCPUs (AMD EPYC).", "PBEsol relaxations and responses to fields and strains, for 1 phase, in our DFT code (95 atoms): 66 s on one H200.", "the phases relaxed again in LDA, in our DFT code, with steps from PET-MAD (95 atoms): 32 s on 8 vCPUs (AMD EPYC).", "LDA relaxations and responses to fields and strains, for 1 phase, in our DFT code (95 atoms): 70 s on one H200.", "HSE06 relaxations and responses to fields and strains, for 1 phase, in our DFT code (95 atoms): 219 s on one H200."]}